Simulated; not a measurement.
{"film": "Al3Ti", "face": "Al₃Ti(110)", "precursor": "Ti(N(CH3)2)2Cl2", "co_reactants": ["Al(CH3CH(CH2)CH3)3"], "abbreviations": {"CH3CH(CH2)CH3": "isobutyl, C4H9"}, "about": "A calculated cycle of thermal atomic layer deposition (ALD), in growth on one face of the film itself, so it says nothing of nucleation on another material. Its values are calculated, and use a measurement only where they say so. The precursor and the process may never have been tried, and volatility wasn't calculated. * marks an adsorbed species, (g) a gas and (s) a solid. Formulas show which atoms are joined, and no multiple bonds.", "caveat": "In rev-vdW-DF2's tests of this slab with Cl, CO and an adatom, a finer k-mesh than the energies' moved an energy of adsorption by up to 0.03 eV (1.9%), a wider cell (where the site was the same) by 0.007 eV (0.5%), and more held layers by 0.07 eV (4.5%), where the percentages are of those energies' mean size.", "series": ["Thermal ALD on Al₃Ti(110) with Al(CH3CH(CH2)CH3)3, in which the metal's precursor changes", "Thermal ALD on Al₃Ti(110) from Ti(N(CH3)2)2Cl2, in which the co-reactant changes", "Thermal ALD from Ti(N(CH3)2)2Cl2 and Al(CH3CH(CH2)CH3)3, in which the film or its face changes"], "conditions": "Ti(N(CH3)2)2Cl2 at 10 Pa for 2 s, then Al(CH3CH(CH2)CH3)3 at 100 Pa for 10 s, each followed by 5 s in vacuum.", "method": {"slab": "The slab was cut from the crystal at rev-vdW-DF2's lattice (a = 3.833, c = 8.610 Å), and is 8.1 Å thick, with its lowest 57% of atoms held and Al outermost. In rev-vdW-DF2 it had the lowest surface energy of 23 endings of 9 low-index faces that aren't polar, each in its smallest cell, at chemical potentials midway between those of the film's equilibria with its two neighbouring solids.", "dft": "Plane-wave PAW DFT in our DFT code. Each adsorbed fragment and each step was calculated alone on a slab about 11 to 14 Å wide. Learned potentials proposed poses and paths, and rev-vdW-DF2 gave the structures and the adsorbates' harmonic vibrations. r²SCAN+rVV10, optB88-vdW and RPBE are single points on those. optB88-vdW is close kin to rev-vdW-DF2, so their agreement shows little. RPBE has no dispersion, and can leave a molecule unbound on those structures, which acts as a false barrier to its landing, so its kinetics means little for bulky precursors.", "network": "The steps were listed by rule: the loss of each ligand, the scissions of small fragments, chosen transfers of H and of ligands, and the ways to volatile products. A step outside that list may be faster. A metal complex or silane that any of our cycles doses is taken only in the pose in which it lands, even where a step makes it on the face. Some have a form that is lower by 0.2 to about 2 eV, so such a step can be far too slow. A larger ligand breaks down only by the one or two routes that a rough search with the learned potential PET-MAD found easiest, and takes H in one order. That choice matters: for one Ru precursor, adding other cycles' carbon fragments cut the growth 7 to 600 times, and the precursor's own deposition thousands of times. The co-reactant by itself runs on all this cycle's steps, which depend on the precursor's ligands, so its own deposit, and whether growth counts as self-limited, can differ greatly between cycles on one face.", "rates": "Harmonic transition-state theory, on the adsorbates' own modes less a saddle's lowest, with those under 50 cm⁻¹ raised to that, and ideal gases with their full entropy. There's no tunnelling, and equivalent paths count once. Diffusion and a molecule's landing in its adsorbed state are assumed to have no barrier. An atom joins or leaves a solid, with no barrier, as a bare adatom. On a flat face a lone one usually lies well above the solid, so the last ligand may leave more easily at a real step or island. A metal atom can also do so with one of the face's O, as at a kink, and in a further run with one halogen. Either can give etching, which may or may not be real. Where DFT's layers of a compound film's own elements, or of Al or Zn, gather into islands, atoms also pass straight between those and the solids, which can speed etching as well as growth, though a step's values are a lone adatom's. Other atoms first have to leave theirs.", "simulation": "Our own mean-field rate equations, with 15 sites a nm² and nothing fitted to measurements, ran from the clean face for up to 100 cycles. Residues can go on building up for thousands, so even a growth that isn't marked as still changing may later fall, or stop. By-products never return, one with a metal, Si or B but no C or H leaves no faster than its vapour pressure in that functional allows (where it isn't also a reactant, and the calculated solids and 100 Pa of O2 can make it up; RPBE's is often many powers of ten above the others', and can give false etching), and the face keeps its structure. In a cycle, residues stay on top and block the face, and a solid that their chemical potentials favour is only noted. The precursor was also run by itself, on the steps that all its cycles on this face share, and once more with its metal's carbides, nitrides, oxides and phosphides free to grow and one atomic layer of the film within reach. Any carbon of its own can also become graphite, with no barrier, in a third such run, and in no other. In those three its own O, and its N except on a nitride, are crowded as its other fragments are. No other solid has a surface of its own, so the model can miss the growth of an oxide that ends a real window. The cycles ended sooner only where they repeated exactly, or were very slow to integrate. Any others are marked as still changing if their deposit varied by over 5% plus 0.005 atoms a nm² in the last 30, unless they swing. A swing's mean can depend on the time steps. The metal and each calculated compound of the film's two elements can grow, with no barrier to nucleation or to mixing, though a bare metal atom reaches a compound only through its pure solid, and one atomic layer of the earlier film can react in each cycle, or in the whole of a reactant's run by itself. Many windows rest on that depth. Bare foreign adatoms that are under 1e-20 a site name no solid, unless the face also holds islands of them, or bare carbon chains.", "crowding": "A fragment's binding weakens as in DFT's layers of it, or of one with the same two or more atoms other than H, and steeply beyond the densest, which a small cell can make too sharp for a large ligand. Any other, and NH3, is raised by the layer's spreading pressure times its van der Waals footprint, and if it's volatile by at most its binding. Any attraction in DFT's layers is left out, unless single atoms gather into islands. A gas with a calculated vapour pressure counts as volatile above 1e-4 Pa, a sharp switch that can itself start or stop the growth. Only this cycle's own layers lend their curves, so another cycle on this face may crowd the same fragment differently. A molecule that may lie on top of the layer takes almost no room, so one that evaporates slowly can pile up past a layer. A metal complex's saddle is raised as its reactants are, and any other by the mean of its two sides. There are no hydrogen bonds between unlike species, so NH3 and H2O are hindered too much. In 5678 of our rev-vdW-DF2 calculations of a fragment or a saddle in a layer of another, made after this rule was chosen, the mean rise was 0.52 eV, and 0.80 eV by this rule, whose mean error was 0.50 eV (77% of the rises' mean size). 40% of those layers were of O, CO, Cl or F, and 75% on pure metals. A full layer can jam, since a step's products need their whole size in it, which can give a false lack of growth. Growth can be very sensitive to those sizes: making one residue 7% smaller cut one cycle's a hundredfold, and giving fragments that differ only in H their own sizes, in place of one, moved some onsets by over 200 K, in several functionals alike. The model also assumes that H crowds only H, that bare metal atoms crowd only each other, that a co-reactant's own O, N, halogen, Si, B, Al or Zn species crowd only each other (but for O beside a halide or oxide precursor), and that all the rest crowd each other. In DFT's layers those groups do crowd each other. The assumption stands in for a real layer's defects and for reactions on top of it, so the groups' amounts can add up to more than a real face holds. One further run has a single group. Where a layer was calculated in two cells, and its lone fragment binds more strongly in the wider one than in the narrower, that gain is left out, as is any smaller repulsion."}, "checks_against_measurements": ["This model missed our pass mark against published processes (70% of each outcome right, and temperatures within 50 K, better than guessing their median and 75% in order). So did an earlier version, whose cases guided its changes. It ran at its own doses, on flat faces, and is fitted to no case, but wasn't built blind to any. Growth counted, self-limited or not, at any temperature that the paper tried, unless one foreign solid stayed favoured. The figures are rev-vdW-DF2's. Its new cases are too few for a pass. Of 6 processes that grew the metal, it grew it in 3, but all of those are just old cases with one more dose. In 6 that grew an oxide or a nitride, it grew no metal, but nothing else either. For 7 precursors, its temperatures of decomposition were a mean 219 K from the published ones (42% of the absolute temperature; +162 K with its sign), or 120 K (23%; +40 K) if their carbon can become graphite, against 85 K for guessing their median. Many of the published ones are only upper bounds, and one is disputed. On the old cases, which are no test of the changes, it grew the metal in 19 of the 24 that did (RPBE in 4, and rev-vdW-DF2 in 2 if every adsorbate crowds every other), and wrongly in 3 of the 11 that didn't. It was off by 78 K (16%; +58 K) in 18 lowest reported temperatures of growth, against 47 K for guessing, and by 267 K (50%; +255 K) in 8 of decomposition, or 126 K (24%; +37 K) with graphite, against 86 K. Temperatures outside 50 to 650 °C count as those ends, and without graphite 9 of the 15 precursors didn't decompose below 650 °C. Most of the processes that grew the metal burn the ligands of Ru, Rh or Ir, and none confirms the model's growth from a chloride, or of a silicide or an aluminide.", "Against the tabulated enthalpies of 26 whole reactions of 12 precursors (halides, carbonyls and RuO₄), for each molecule of precursor, the mean absolute error was 1.57 eV (47% of the mean size) in rev-vdW-DF2, 1.59 (47%) in r²SCAN+rVV10, 1.94 (57%) in optB88-vdW and 1.76 (52%) in RPBE. Every one was too far uphill in every method, so the methods' spread doesn't show this error. VASP repeated three of them in all but RPBE, and was a further 0.05 to 0.36 eV uphill (2% to 13% of the error). In rev-vdW-DF2, 93 differences between them of over 0.3 eV (5.1 on average) were 15% off, and 95% had the right sign. So rev-vdW-DF2 missed our pass mark (0.5 eV and 15%). For 3 that burn two precursors' ligands, the mean absolute error was 5.53 eV (8.9% of the mean size) in rev-vdW-DF2, 4.46 (7.1%) in r²SCAN+rVV10, 5.67 (9.1%) in optB88-vdW and 4.88 (7.8%) in RPBE. So rev-vdW-DF2 missed our pass mark (the same).", "Against 15 barriers of small molecules on Ru, Rh, Ir and NiAl, derived from measurements (three are those of functionals that match molecular beams, one of them RPBE), the mean absolute error was 0.41 eV (46% of the mean size) in rev-vdW-DF2, 0.50 (55%) in r²SCAN+rVV10, 0.35 (39%) in optB88-vdW and 0.16 (18%) in RPBE. On average rev-vdW-DF2 put the 7 from the gas 0.56 eV (77%) too low, the 5 splittings on the surface 0.29 eV (31%) too low and the 3 recombinations 0.28 eV (22%) too high. In rev-vdW-DF2, 29 differences between them of over 0.2 eV (0.87 on average) were 58% off, and 86% had the right sign. So rev-vdW-DF2 missed our pass mark (0.2 eV and 25%, with differences under 50% off and 85% right in sign). RPBE met it. Trends between faces are barely tested. No measured case had a halogen, a precursor or a large ligand, or was on Mo or a silicide.", "Against 9 binding energies of H, O and small molecules on Ru, Rh and Ir, derived from measurements, the mean absolute error was 0.33 eV (29% of the mean size) in rev-vdW-DF2, 0.49 (43%) in r²SCAN+rVV10, 0.33 (29%) in optB88-vdW and 0.29 (25%) in RPBE. In rev-vdW-DF2, all of them were too strong. RPBE's error is mostly that of NH₃ and two alkanes, which it binds too weakly or not at all. In rev-vdW-DF2, 7 differences between them of over 0.2 eV (0.61 on average) were 25% off, and 100% had the right sign. So rev-vdW-DF2 missed our pass mark (0.2 eV and 25%, with differences under 50% off and 85% right in sign). Trends between faces are barely tested. No measured case had a halogen, a precursor or a large ligand, or was on Mo or a compound."], "this_network": {"fragments": 86, "steps": {"with a saddle": 131, "with no saddle on their lowest proposed path": 2, "with an estimated top": 3, "dropped, since a fragment of theirs falls apart by itself": 1}, "layers": 17}, "how_steps_are_given": "Each functional's list is the reaction energy and the barrier (electronic, in eV), and log10 of the rate constant per second at 200, 300 and 400 °C. All are for the bare face, and count from reactants that lie apart, so crowding changes them. A rate is the constant times each reactant's coverage, and a landing's is for one site at its dose's pressure. The bonds and the prefactor are rev-vdW-DF2's, and the prefactor goes with the electronic barrier at 300 °C. The lists of fastest steps rank only scissions, chosen transfers and desorption, and not additions or most other reverse steps, which may be faster.", "cycle": {"simulation": "rev-vdW-DF2's at 400 °C", "outcome": "the cycles deposit an excess of the co-reactant's metal, with solid AlN favoured; the co-reactant by itself, from the clean face, goes on depositing its own metal; the precursor by itself deposits more if its residues can form TiC", "route": "A closed route for one unit of film, which doesn't run at any useful rate. It's pieced together from the commonest steps in any of that simulation's cycles, with a preference for taking up a co-reactant and for ordinary by-products.", "net": {"reaction": "5 Al(CH3CH(CH2)CH3)3(g) + Ti(N(CH3)2)2Cl2(g) → Al3Ti(s) + 2 AlCl(g) + 15 CH3C(CH2)CH3(g) + 2 CH3NCH2(g) + 17/2 H2(g)", "electronic energy, and free energy at 200, 300 and 400 °C with each gas at 1 bar, in eV": {"rev-vdW-DF2": [15.72, -1.82, -4.92, -8.04], "r²SCAN+rVV10": [18.12, 0.58, -2.52, -5.64], "optB88-vdW": [16.28, -1.26, -4.37, -7.49], "RPBE": [11.59, -5.94, -9.05, -12.17]}, "agreement": "The functionals agree on the sign at 300 °C, where they differ by up to 6.53 eV, or 125% of its mean size.", "by_other_methods": {"about": "Enthalpy at 298 K, partly from measurement. The gases and the solid's free atoms are in each method, in Gaussians, with rev-vdW-DF2's vibrations. The atoms condense by their elements' measured enthalpies of sublimation (CRC Handbook, 2000), and a compound forms from its elements in rev-vdW-DF2. It has no spin–orbit coupling, whose lowering of a heavy atom would put deposition further downhill. No rate or simulation uses it. Against the tabulated enthalpies of 12 reductions of gaseous halides and oxides by H₂, the mean absolute error was 0.46 eV (20% of the mean size) in ωB97M-V, 0.55 (23%) in ωB97M(2) and 0.35 (15%) in CCSD(T). So ωB97M-V missed our pass mark (0.5 eV and 15%). On the 26 reactions by which the slabs' methods were checked, the mean absolute error was 0.72 eV (21% of the mean size) in ωB97M-V, 0.85 (25%) in ωB97M(2) and 0.32 (9.4%) in CCSD(T). On the 3 that burn ligands, the mean absolute error was 1.68 eV (2.7% of the mean size) in ωB97M-V, 1.68 (2.7%) in ωB97M(2) and 0.32 (2.1%) in CCSD(T) (on the 1 that gave a value). No scored case had Rh or Ir.", "enthalpy_at_25_°C_eV": {"CCSD(T)": 14.36, "ωB97M-V": 14.49, "ωB97M(2)": 14.9}}}, "doses": [{"dose": "Ti(N(CH3)2)2Cl2", "sum": "Ti(N(CH3)2)2Cl2(g) + 5 Al* → Al3Ti(s) + 2 AlCl(g) + 2 CH3NCH2(g) + H2(g)", "steps": [{"step": "Ti(N(CH3)2)2Cl2(g) → Ti(N(CH3)2)2Cl2*", "rev-vdW-DF2": [-2.17, 0.0, 3.7, 3.7, 3.7], "r²SCAN+rVV10": [-2.3, 0.0, 3.7, 3.7, 3.7], "optB88-vdW": [-2.23, 0.0, 3.7, 3.7, 3.7], "RPBE": [-0.17, 0.0, -4.1, -4.2, -4.2]}, {"step": "Ti(N(CH3)2)2Cl2* → Ti(N(CH3)2)2Cl* + Cl*", "rev-vdW-DF2": [0.16, 0.53, 7.7, 8.7, 9.4], "r²SCAN+rVV10": [0.16, 0.5, 8.1, 9.0, 9.6], "optB88-vdW": [0.15, 0.52, 7.8, 8.8, 9.4], "RPBE": [-0.15, 0.4, 9.1, 9.8, 10.4], "bonds_at_the_saddle": "Ti–Cl 3.40 Å", "log10_prefactor": 13.3}, {"step": "Ti(N(CH3)2)2Cl* → Ti(N(CH3)2)Cl* + N(CH3)2*", "rev-vdW-DF2": [0.09, 0.87, 3.9, 5.5, 6.6], "r²SCAN+rVV10": [-0.03, 0.84, 4.2, 5.7, 6.8], "optB88-vdW": [0.12, 0.84, 4.2, 5.7, 6.8], "RPBE": [-0.05, 0.74, 5.3, 6.6, 7.6], "bonds_at_the_saddle": "Ti–N 3.06 Å", "log10_prefactor": 13.1}, {"step": "Ti(N(CH3)2)Cl* → TiCl* + N(CH3)2*", "rev-vdW-DF2": [0.43, 0.94, 2.5, 4.3, 5.4], "r²SCAN+rVV10": [0.37, 0.95, 2.5, 4.2, 5.4], "optB88-vdW": [0.43, 0.96, 2.3, 4.1, 5.3], "RPBE": [0.24, 1.03, 1.6, 3.5, 4.8], "bonds_at_the_saddle": "Ti–N 2.65 Å", "log10_prefactor": 12.5}, {"step": "N(CH3)2* → CH3NCH2* + H*", "times": "2", "rev-vdW-DF2": [0.84, 1.24, 1.4, 3.4, 4.8], "r²SCAN+rVV10": [0.94, 1.33, 0.4, 2.6, 4.1], "optB88-vdW": [0.82, 1.31, 0.6, 2.8, 4.3], "RPBE": [1.16, 1.48, -1.1, 1.3, 3.1], "bonds_at_the_saddle": "C–H 1.60 Å", "log10_prefactor": 14.3}, {"step": "CH3NCH2* → CH3NCH2(g)", "times": "2", "rev-vdW-DF2": [1.36, 1.36, 4.2, 6.6, 8.2], "r²SCAN+rVV10": [1.42, 1.42, 3.6, 6.1, 7.8], "optB88-vdW": [1.43, 1.43, 3.5, 6.0, 7.8], "RPBE": [0.39, 0.39, 13.0, 13.1, 13.1], "log10_prefactor": 18.6}, {"step": "TiCl* → Ti* + Cl*", "rev-vdW-DF2": [0.92, 0.99, 1.9, 3.7, 5.0], "r²SCAN+rVV10": [1.03, 1.12, 0.5, 2.6, 4.0], "optB88-vdW": [0.92, 0.97, 2.1, 3.9, 5.2], "RPBE": [1.07, 1.11, 0.6, 2.7, 4.1], "bonds_at_the_saddle": "Ti–Cl 3.93 Å", "log10_prefactor": 12.4}, {"step": "Al* + Cl* → AlCl*", "times": "2", "rev-vdW-DF2": [-0.28, 0.4, 8.4, 9.2, 9.7], "r²SCAN+rVV10": [-0.35, 0.49, 7.5, 8.4, 9.0], "optB88-vdW": [-0.28, 0.39, 8.5, 9.2, 9.7], "RPBE": [-0.33, 0.39, 8.5, 9.2, 9.7], "bonds_at_the_saddle": "Al–Cl 2.77 Å", "log10_prefactor": 12.7}, {"step": "AlCl* → AlCl(g)", "times": "2", "rev-vdW-DF2": [2.07, 2.07, -5.7, -2.0, 0.5], "r²SCAN+rVV10": [2.51, 2.51, -10.4, -6.0, -2.8], "optB88-vdW": [1.98, 1.98, -4.7, -1.2, 1.2], "RPBE": [1.78, 1.78, -2.6, 0.5, 2.7], "log10_prefactor": 16.2}, {"step": "2 H* → H2*", "note": "Its top is the highest of several saddles.", "rev-vdW-DF2": [0.25, 0.7, 6.2, 7.6, 8.6], "r²SCAN+rVV10": [0.32, 0.78, 5.4, 7.0, 8.1], "optB88-vdW": [0.21, 0.68, 6.4, 7.8, 8.8], "RPBE": [-0.02, 0.54, 7.9, 9.1, 9.9], "bonds_at_the_saddle": "H–H 0.78 Å", "log10_prefactor": 13.8}, {"step": "H2* → H2(g)", "rev-vdW-DF2": [0.05, 0.05, 11.3, 11.2, 11.1], "r²SCAN+rVV10": [0.05, 0.05, 11.3, 11.2, 11.2], "optB88-vdW": [0.06, 0.06, 11.1, 11.1, 11.0], "RPBE": [-0.01, 0.0, 11.9, 11.8, 11.6], "log10_prefactor": 11.7}, {"step": "Ti* → Ti(s)", "reaction_energy_eV": {"rev-vdW-DF2": -0.8, "r²SCAN+rVV10": -0.58, "optB88-vdW": -0.79, "RPBE": -0.67}}, {"step": "1/3 Ti(s) + Al* → 1/3 Al3Ti(s)", "times": "3", "reaction_energy_eV": {"rev-vdW-DF2": -0.56, "r²SCAN+rVV10": -0.66, "optB88-vdW": -0.54, "RPBE": -0.55}}]}, {"dose": "Al(CH3CH(CH2)CH3)3", "sum": "5 Al(CH3CH(CH2)CH3)3(g) → 5 Al* + 15 CH3C(CH2)CH3(g) + 15/2 H2(g)", "steps": [{"step": "Al(CH3CH(CH2)CH3)3(g) → Al(CH3CH(CH2)CH3)3*", "times": "5", "rev-vdW-DF2": [-1.11, 0.0, 4.8, 4.7, 4.7], "r²SCAN+rVV10": [-1.15, 0.0, 4.8, 4.7, 4.7], "optB88-vdW": [-1.21, 0.0, 4.8, 4.7, 4.7], "RPBE": [0.59, 0.59, -8.4, -7.1, -6.1]}, {"step": "Al(CH3CH(CH2)CH3)3* → Al(CH3CH(CH2)CH3)2* + CH3CH(CH2)CH3*", "times": "5", "rev-vdW-DF2": [-0.36, 0.05, 12.3, 12.4, 12.4], "r²SCAN+rVV10": [-0.34, 0.06, 12.2, 12.3, 12.3], "optB88-vdW": [-0.33, 0.07, 12.0, 12.2, 12.2], "RPBE": [-0.72, 0.08, 11.9, 12.0, 12.1], "bonds_at_the_saddle": "Al–C 2.59 Å", "log10_prefactor": 12.8}, {"step": "Al(CH3CH(CH2)CH3)2* → Al(CH3CH(CH2)CH3)* + CH3CH(CH2)CH3*", "times": "5", "note": "Its lowest proposed path had no saddle. Any further barrier is the height of a pose on that path over the lowest one.", "rev-vdW-DF2": [-0.01, 0.01, 12.7, 12.7, 12.8], "r²SCAN+rVV10": [0.01, 0.01, 12.9, 13.0, 13.0], "optB88-vdW": [0.02, 0.04, 12.4, 12.5, 12.6], "RPBE": [-0.1, 0.22, 10.4, 10.8, 11.2], "log10_prefactor": 12.8}, {"step": "Al(CH3CH(CH2)CH3)* → Al* + CH3CH(CH2)CH3*", "times": "5", "rev-vdW-DF2": [0.52, 1.08, 1.5, 3.5, 4.8], "r²SCAN+rVV10": [0.63, 1.25, -0.3, 1.9, 3.6], "optB88-vdW": [0.5, 1.1, 1.3, 3.3, 4.7], "RPBE": [0.52, 1.24, -0.2, 2.1, 3.7], "bonds_at_the_saddle": "Al–C 2.61 Å", "log10_prefactor": 13.0}, {"step": "CH3CH(CH2)CH3* → CH3C(CH2)CH3* + H*", "times": "15", "rev-vdW-DF2": [0.34, 1.0, 3.8, 5.4, 6.6], "r²SCAN+rVV10": [0.34, 1.04, 3.3, 5.0, 6.3], "optB88-vdW": [0.37, 0.99, 3.9, 5.5, 6.7], "RPBE": [0.5, 1.07, 3.0, 4.8, 6.0], "bonds_at_the_saddle": "C–H 1.97 Å", "log10_prefactor": 14.2}, {"step": "CH3C(CH2)CH3* → CH3C(CH2)CH3(g)", "times": "15", "rev-vdW-DF2": [0.53, 0.53, 10.8, 11.6, 12.1], "r²SCAN+rVV10": [0.56, 0.56, 10.5, 11.3, 11.9], "optB88-vdW": [0.58, 0.58, 10.3, 11.1, 11.8], "RPBE": [-0.11, 0.0, 13.0, 13.1, 13.1], "log10_prefactor": 16.2}, {"step": "2 H* → H2*", "times": "15/2", "values": "as above"}, {"step": "H2* → H2(g)", "times": "15/2", "values": "as above"}]}]}, "competing_reactions": {"fastest_steps_of_each_reactant_and_ligand": {"Ti(N(CH3)2)2Cl2*": [{"step": "Al(CH3CH(CH2)CH3)3* + Ti(N(CH3)2)2Cl2* → Al(CH3CH(CH2)CH3)3Cl* + Ti(N(CH3)2)2Cl*", "rev-vdW-DF2": [0.07, 0.59, 8.8, 9.9, 10.6], "r²SCAN+rVV10": [0.11, 0.67, 8.0, 9.2, 10.1], "optB88-vdW": [-0.05, 0.41, 10.8, 11.5, 12.0], "RPBE": [-0.46, 0.14, 13.0, 13.1, 13.1], "bonds_at_the_saddle": "Ti–Cl 2.96 Å, Al–Cl 3.17 Å", "log10_prefactor": 15.1}, {"step": "Ti(N(CH3)2)2Cl2* → Ti(N(CH3)2)2Cl* + Cl*", "values": "as above"}, {"step": "Ti(N(CH3)2)2Cl2* → Ti(N(CH3)2)Cl2* + N(CH3)2*", "rev-vdW-DF2": [-0.13, 0.66, 6.9, 8.1, 8.9], "r²SCAN+rVV10": [-0.13, 0.7, 6.4, 7.7, 8.6], "optB88-vdW": [-0.13, 0.66, 6.9, 8.1, 8.9], "RPBE": [-0.45, 0.53, 8.3, 9.2, 9.9], "bonds_at_the_saddle": "Ti–N 3.33 Å", "log10_prefactor": 13.9}, {"step": "Ti(N(CH3)2)2Cl2* → Ti(N(CH3)2)2Cl2(g)", "rev-vdW-DF2": [2.17, 2.17, -0.5, 3.3, 6.0], "r²SCAN+rVV10": [2.3, 2.3, -1.9, 2.2, 5.0], "optB88-vdW": [2.23, 2.23, -1.2, 2.8, 5.5], "RPBE": [0.17, 0.17, 13.0, 13.1, 13.1], "log10_prefactor": 22.4}], "Al(CH3CH(CH2)CH3)3*": [{"step": "Al(CH3CH(CH2)CH3)3* → Al(CH3CH(CH2)CH3)2* + CH3CH(CH2)CH3*", "values": "as above"}, {"step": "Al(CH3CH(CH2)CH3)3* → Al(CH3CH(CH2)CH3)3(g)", "rev-vdW-DF2": [1.11, 1.11, 8.0, 9.9, 11.2], "r²SCAN+rVV10": [1.15, 1.15, 7.6, 9.6, 10.9], "optB88-vdW": [1.21, 1.21, 7.0, 9.1, 10.5], "RPBE": [-0.59, 0.0, 13.0, 13.1, 13.1], "log10_prefactor": 19.7}, {"step": "Al(CH3CH(CH2)CH3)3* + Ti(N(CH3)2)2Cl2* → Al(CH3CH(CH2)CH3)3Cl* + Ti(N(CH3)2)2Cl*", "values": "as above"}], "N(CH3)2*": [{"step": "N(CH3)2* → CH3NCH2* + H*", "values": "as above"}], "CH3CH(CH2)CH3*": [{"step": "CH3CH(CH2)CH3* → CH3C(CH2)CH3* + H*", "values": "as above"}]}, "the_precursor_alone": {"about": "One dose and purge of the precursor on the clean face at 400 °C, in rev-vdW-DF2's simulation.", "gases_given_off_less_taken_up_per_nm2": {"H2(g)": 18, "CH3NCH2(g)": 12, "Ti(N(CH3)2)2Cl2(g)": -8.0, "TiCl4(g)": 3.9, "AlCl(g)": 0.12, "AlCl3(g)": 0.096, "TiCl3(g)": 0.038}, "left_on_each_nm2": {"C*": 7.1, "N*": 3.9, "C2*": 0.34}, "one_of_its_routes": "1/4 Al3Ti(s) + Ti(N(CH3)2)2Cl2(g) → 3/4 TiAl(s) + 1/2 TiCl4(g) + 2 CH3NCH2(g) + H2(g)", "steps": [{"step": "Ti(N(CH3)2)2Cl2(g) → Ti(N(CH3)2)2Cl2*", "values": "as above"}, {"step": "Ti(N(CH3)2)2Cl2* → Ti(N(CH3)2)2Cl* + Cl*", "times": "1/2", "values": "as above"}, {"step": "Ti(N(CH3)2)2Cl2* → Ti(N(CH3)2)Cl2* + N(CH3)2*", "times": "1/2", "values": "as above"}, {"step": "Ti(N(CH3)2)2Cl* → Ti(N(CH3)2)Cl* + N(CH3)2*", "times": "1/2", "values": "as above"}, {"step": "Ti(N(CH3)2)Cl2* → TiCl2* + N(CH3)2*", "times": "1/2", "rev-vdW-DF2": [0.17, 0.92, 3.2, 4.9, 6.1], "r²SCAN+rVV10": [0.06, 0.85, 4.0, 5.5, 6.6], "optB88-vdW": [0.19, 0.91, 3.3, 5.0, 6.2], "RPBE": [0.08, 0.85, 4.0, 5.5, 6.6], "bonds_at_the_saddle": "Ti–N 3.23 Å", "log10_prefactor": 13.0}, {"step": "Ti(N(CH3)2)Cl* → TiCl* + N(CH3)2*", "times": "1/2", "values": "as above"}, {"step": "N(CH3)2* → CH3NCH2* + H*", "times": "2", "values": "as above"}, {"step": "CH3NCH2* → CH3NCH2(g)", "times": "2", "values": "as above"}, {"step": "TiCl* → Ti* + Cl*", "times": "1/2", "values": "as above"}, {"step": "TiCl2* + Cl* → TiCl3*", "times": "1/2", "rev-vdW-DF2": [-0.28, 0.08, 11.4, 11.6, 11.7], "r²SCAN+rVV10": [-0.3, 0.08, 11.5, 11.6, 11.7], "optB88-vdW": [-0.28, 0.07, 11.5, 11.7, 11.8], "RPBE": [-0.18, 0.13, 11.0, 11.2, 11.4], "bonds_at_the_saddle": "Ti–Cl 3.31 Å", "log10_prefactor": 12.3}, {"step": "TiCl3* + Cl* → TiCl4*", "times": "1/2", "rev-vdW-DF2": [-0.41, 0.15, 10.8, 11.0, 11.2], "r²SCAN+rVV10": [-0.31, 0.2, 10.3, 10.7, 10.9], "optB88-vdW": [-0.4, 0.14, 11.0, 11.2, 11.4], "RPBE": [-0.24, 0.17, 10.6, 10.9, 11.1], "bonds_at_the_saddle": "Ti–Cl 4.12 Å", "log10_prefactor": 12.4}, {"step": "TiCl4* → TiCl4(g)", "times": "1/2", "rev-vdW-DF2": [2.34, 2.34, -6.8, -2.7, 0.2], "r²SCAN+rVV10": [2.47, 2.47, -8.2, -3.8, -0.7], "optB88-vdW": [2.37, 2.37, -7.2, -3.0, 0.0], "RPBE": [1.07, 1.07, 6.7, 8.5, 9.7], "log10_prefactor": 17.9}, {"step": "2 H* → H2*", "values": "as above"}, {"step": "H2* → H2(g)", "values": "as above"}, {"step": "Ti* → Ti(s)", "times": "1/2", "values": "as above"}, {"step": "1/2 Al3Ti(s) → 1/2 TiAl(s) + Al*", "times": "1/2", "reaction_energy_eV": {"rev-vdW-DF2": 0.42, "r²SCAN+rVV10": 0.49, "optB88-vdW": 0.39, "RPBE": 0.41}}, {"step": "Ti(s) + Al* → TiAl(s)", "times": "1/2", "reaction_energy_eV": {"rev-vdW-DF2": -0.86, "r²SCAN+rVV10": -0.98, "optB88-vdW": -0.83, "RPBE": -0.83}}]}, "by_thermodynamics": {"about": "Each reactant's most favourable overall reaction by itself or with the film, whatever its rate, among the calculated solids and this network's gases, by rev-vdW-DF2's free energy at 300 °C.", "Ti(N(CH3)2)2Cl2": {"reaction": "3 Al3Ti(s) + Ti(N(CH3)2)2Cl2(g) → 2/3 AlCl3(s) + 2 AlN(s) + 4 TiC(s) + 19/3 Al(s) + 6 H2(g)", "electronic energy, and free energy at 200, 300 and 400 °C with each gas at 1 bar, in eV": {"rev-vdW-DF2": [-6.09, -9.66, -10.12, -10.59], "r²SCAN+rVV10": [-6.3, -9.87, -10.33, -10.8], "optB88-vdW": [-6.76, -10.32, -10.78, -11.26], "RPBE": [-2.84, -6.4, -6.86, -7.34]}, "agreement": "The functionals agree on the sign at 300 °C, where they differ by up to 3.92 eV, or 41% of its mean size."}, "Al(CH3CH(CH2)CH3)3": {"reaction": "12 Al3Ti(s) + Al(CH3CH(CH2)CH3)3(g) → 12 TiC(s) + 37 Al(s) + 27/2 H2(g)", "electronic energy, and free energy at 200, 300 and 400 °C with each gas at 1 bar, in eV": {"rev-vdW-DF2": [0.99, -9.72, -11.3, -12.9], "r²SCAN+rVV10": [1.78, -8.93, -10.51, -12.11], "optB88-vdW": [0.88, -9.83, -11.41, -13.01], "RPBE": [5.29, -5.42, -7.0, -8.6]}, "agreement": "The functionals agree on the sign at 300 °C, where they differ by up to 4.41 eV, or 44% of its mean size."}}, "decomposition_in_the_gas": {"method": "Single points in Gaussian bases in our DFT code, on PBE0-D3(BJ) structures, for the single steps that a search with the learned potential OrbMol-v2 found likeliest. Saddles have transition-state theory's rates, and bonds that break without one a ceiling, from rejoining at every collision. The rates are for 10 Pa of the vapour in 100 Pa of N2, and are forward ones alone, so less is lost where the products rejoin. Surfaces, chains and routes of several steps aren't counted, and can be far faster. Against 5 measured rates of silanes' and aluminium alkyls' eliminations at high pressure, the rates were off by a mean factor of 18.1 in ωB97M-V, 19.8 in PBE0-D3(BJ) and 86.0 in r²SCAN-D4. As free-energy barriers, in ωB97M-V, 8 differences between them of over 0.2 eV (0.68 on average) were 29% off, and 100% had the right sign. So ωB97M-V missed our pass mark (tenfold, with differences under 50% off and 85% right in sign). No transition metal's rate was checked, nor the slowing at low pressure. These rates aren't in the simulation.", "Ti(N(CH3)2)2Cl2": {"fastest_at_400_°C": "Ti(N(CH3)2)2Cl2 → Ti(CH3NCH2)Cl2 + HN(CH3)2", "log10 of the calculated channels' forward rate per second at 200, 300 and 400 °C": {"ωB97M-V": [-5.5, -2.4, -0.1], "PBE0-D3(BJ)": [-4.7, -1.2, 0.9], "r²SCAN-D4": [-6.1, -1.7, 0.5], "ωB97M(2)": [-5.4, -2.3, -0.1], "CCSD(T)": [-5.7, -2.2, 0.0]}}, "Al(CH3CH(CH2)CH3)3": {"fastest_at_400_°C": "Al(CH3CH(CH2)CH3)3 → AlH(CH3CH(CH2)CH3)2 + CH3C(CH2)CH3", "doubts": ["Some of these results are doubtful; see the notes after them."], "log10 of the calculated channels' forward rate per second at 200, 300 and 400 °C": {"ωB97M-V": [1.4, 3.6, 5.1], "PBE0-D3(BJ)": [2.2, 4.3, 5.7], "r²SCAN-D4": [3.6, 5.4, 6.4], "ωB97M(2)": [1.1, 3.3, 4.9], "CCSD(T)": [1.1, 3.3, 4.9]}, "notes_on_the_results": {"doubts": ["This molecule is one of the check's. At 140 °C and high pressure, ωB97M-V's rate for single molecules is 280 times too fast."]}}}}, "simulated_growth": {"about": "Simulated every 25 °C. Growth is the metal's atoms a nm² in the last cycle, and counts from 0.15. It's unlimited, as in chemical vapour deposition, if it's over 30 or if a dose of the precursor by itself still deposits over a quarter as much after 200 to 1,900 s of it, on the shared steps, which lack any traps or routes that this cycle's add. That deposit may then still be changing, by tenfold or more. What one reactant deposits otherwise is named at about that share, and etching is a net loss of the metal. Such rates assume an endless supply of gas. Self-limited growth needn't be saturated, since the cycle may clear the residues that stop a reactant by itself. A window is where growth is self-limited, the metal's share of the deposit is within 9 at.% of the film's, the precursor doesn't go on depositing with its residues, and no foreign solid is named. One is named only if it's favoured at the end of every dose (in unlimited growth, of the precursor's), among the elements and the incomplete set of compounds, nearly all binary, that were calculated. The face also has to hold over one atom a nm² of each of its foreign elements, even if only in whole ligands, so a solid may be favoured within a window too. Of several, the one that gains most for each of its atoms is named, though another may be more stable. Where the cycles swing, and no solid passes that test in all of them, one that passes it in over half of them is named. All four functionals put every checked deposition from a halide, a carbonyl or RuO4 too far uphill, by about half of its enthalpy's mean size, so a lack of growth, or etching, may be false even where they agree.", "doubt": "Any metal from the precursor by itself grows at this compound face's rates, though it would soon cover the face, so such growth may be false. The precursor's carbon has no sink in the model's main runs, so any that stays shuts the face, and limits the growth by assumption. A lack of deposition by the precursor alone, or a window's upper end, is therefore no sign that it's stable. In the other limit, if its carbon can also become graphite with no barrier, which may be too easy, the precursor alone first goes on depositing at 300 °C in rev-vdW-DF2. Only bare C atoms and chains become graphite, so any other fragments can jam the face, and delay that by over 100 K. Near or below the simulated amounts of C* and N*, DFT's layers rebuild the face or react, so their saturation is unsure, and a real face may go on reacting.", "rev-vdW-DF2": {"°C": [100, 150, 200, 250, 300, 350, 400], "Ti in a cycle": [0, 0.12, 0.026, 0.058, 0.011, 0.0074, 0.029], "Al in a cycle": [0, 34, 100, 1800, 3700, 4100, 9800], "Ti from the precursor alone, with no sink for its carbon": [0, 0, 0.028, 0, 0.0072, 0.021, 0.048], "the same if its residues can form solids": [0, 0.0051, 0.0083, 0.02, 0.065, 13, 57], "Ti from the precursor alone, if its residues can form solids, and its carbon graphite, with no barrier": [0, 0.007, 0, 0, 0.56, 47, 240], "atoms from Al(CH3CH(CH2)CH3)3 alone, in one dose after a long exposure of the clean face": [1.0, 46, 700, 4500, 18000, 48000, 100000], "still_changing_in_the_last_cycle": "200 and 250 to 450 °C", "C left in broken ligands by its first dose": [4.3, 3.7, 4.5, 6.2, 7.8, 7.8, 7.8], "at_100_°C_where_the_cycles_give_no_growth": {"left_on_each_nm2": {"Al(CH3CH(CH2)CH3)*": 3.2, "Ti(CH3NCH2)(N(CH3)2)*": 2.1, "Al*": 0.15, "Ti(CH3NCH2)*": 0.077}, "most_limiting_step": "Ti(N(CH3)2)2* → Ti(N(CH3)2)* + N(CH3)2*, in the dose and purge of Al(CH3CH(CH2)CH3)3. Its barrier on the bare face is 1.03 eV. Made ten times faster both ways, it raises the growth a few cycles later from 2.6e-05 to 0.028, the most of 17 tried that pile up no residue. Over the last 20 of 200 more cycles the mean growth is 0.065 with that haste, and 3e-05 without."}}, "r²SCAN+rVV10": {"outcomes": {"50 to 125 °C": "no growth of Al3Ti, with solid TiC favoured", "150 °C": "no growth of Al3Ti, with solid AlN favoured; the co-reactant by itself, from the clean face, goes on depositing its own metal", "175 to 325 °C": "the cycles deposit an excess of the co-reactant's metal, with solid AlN favoured; the co-reactant by itself, from the clean face, goes on depositing its own metal", "350 to 500 °C": "the cycles deposit an excess of the co-reactant's metal, with solid AlN favoured; the co-reactant by itself, from the clean face, goes on depositing its own metal; the precursor by itself deposits more if its residues can form TiC", "525 to 625 °C": "unlimited growth, off the film's composition, with solid AlN favoured; the co-reactant by itself, from the clean face, goes on depositing its own metal; the precursor by itself deposits more if its residues can form TiC", "650 °C": "unlimited growth, off the film's composition, with solid AlN favoured; a dose converts or removes nearly all of the main solid within reach, so the amounts may depend on that assumed depth; the co-reactant by itself, from the clean face, goes on depositing its own metal; the precursor by itself deposits more if its residues can form TiC"}, "°C": [100, 150, 200, 250, 300, 350, 400], "Ti in a cycle": [0, 0.017, 0.083, 0.043, 0.022, 0, 0], "Al in a cycle": [0, 0.49, 14, 160, 960, 1600, 1600], "Ti from the precursor alone, with no sink for its carbon": [0, 0, 0.029, 0.0086, 0.025, 0, 0.013], "the same if its residues can form solids": [0, 0, 0.017, 0.022, 0.028, 0.66, 44], "Ti from the precursor alone, if its residues can form solids, and its carbon graphite, with no barrier": [0, 0, 0.021, 0.016, 0, 10, 140], "atoms from Al(CH3CH(CH2)CH3)3 alone, in one dose after a long exposure of the clean face": [0, 0.48, 16, 250, 2000, 9600, 27000], "still_changing_in_the_last_cycle": "175 to 225 and 275 to 500 °C", "C left in broken ligands by its first dose": [4.3, 4.3, 4.1, 5.3, 6.2, 7.7, 7.5], "at_150_°C_where_the_cycles_give_no_growth": {"left_on_each_nm2": {"Al*": 3.2, "Al(CH3CH(CH2)CH3)*": 3.2, "Ti(CH3NCH2)(N(CH3)2)*": 2.1}, "most_limiting_step": "Ti(N(CH3)2)2* → Ti(N(CH3)2)* + N(CH3)2*, in the dose and purge of Al(CH3CH(CH2)CH3)3. Its barrier on the bare face is 1.13 eV. Made ten times faster both ways, it raises the growth a few cycles later from 0.017 to 0.038, the most of 19 tried that pile up no residue. Over the last 20 of 200 more cycles the mean growth is 0.041 with that haste, and 0.018 without."}}, "optB88-vdW": {"outcomes": {"50 to 75 °C": "no growth of Al3Ti, with solid TiC favoured", "100 °C": "no growth of Al3Ti, with solid TiC favoured; the co-reactant by itself, from the clean face, goes on depositing its own metal", "125 °C": "the cycles deposit an excess of the co-reactant's metal, with solid AlN favoured; the co-reactant by itself, from the clean face, goes on depositing its own metal", "150 to 175 °C": "the cycles deposit an excess of the co-reactant's metal, off the film's composition, with solid AlN favoured; the co-reactant by itself, from the clean face, goes on depositing its own metal", "200 to 300 °C": "the cycles deposit an excess of the co-reactant's metal, with solid AlN favoured; the co-reactant by itself, from the clean face, goes on depositing its own metal", "325 to 475 °C": "the cycles deposit an excess of the co-reactant's metal, with solid AlN favoured; the co-reactant by itself, from the clean face, goes on depositing its own metal; the precursor by itself deposits more if its residues can form TiC", "500 °C": "unlimited growth, off the film's composition, with solid AlN favoured; the co-reactant by itself, from the clean face, goes on depositing its own metal; the precursor by itself deposits more if its residues can form TiC", "525 to 550 °C": "the cycles deposit an excess of the co-reactant's metal, off the film's composition, with solid AlN favoured; the co-reactant by itself, from the clean face, goes on depositing its own metal; the precursor by itself deposits more if its residues can form TiC", "625 °C": "the cycles deposit an excess of the co-reactant's metal, off the film's composition, with solid AlN favoured; the co-reactant by itself, from the clean face, goes on depositing its own metal; the precursor by itself deposits more if its residues can form TiC", "650 °C": "the cycles deposit an excess of the co-reactant's metal, off the film's composition, with solid AlN favoured; a dose converts or removes nearly all of the main solid within reach, so the amounts may depend on that assumed depth; the co-reactant by itself, from the clean face, goes on depositing its own metal; the precursor by itself deposits more if its residues can form TiC"}, "°C": [100, 150, 200, 250, 300, 350, 400], "Ti in a cycle": [0, 0.43, 0.12, 0.068, 0.016, 0.018, 0.079], "Al in a cycle": [0, 56, 380, 2100, 4700, 8600, 19000], "Ti from the precursor alone, with no sink for its carbon": [0, 0, 0.028, 0.0078, 0, 0.011, 0.023], "the same if its residues can form solids": [0, 0, 0.024, 0.0082, 0.029, 7.6, 47], "Ti from the precursor alone, if its residues can form solids, and its carbon graphite, with no barrier": [0, 0, 0, 0, 0.28, 25, 150], "atoms from Al(CH3CH(CH2)CH3)3 alone, in one dose after a long exposure of the clean face": [0.57, 28, 570, 5000, 23000, 70000, 150000], "still_changing_in_the_last_cycle": "200 and 275 to 475 °C", "C left in broken ligands by its first dose": [4.3, 4.2, 4.1, 6.2, 7.5, 8.1, 8.2], "at_100_°C_where_the_cycles_give_no_growth": {"left_on_each_nm2": {"Al(CH3CH(CH2)CH3)*": 3.2, "Ti(CH3NCH2)(N(CH3)2)*": 2.1, "Al*": 0.092}, "most_limiting_step": "Ti(N(CH3)2)2* → Ti(N(CH3)2)* + N(CH3)2*, in the dose and purge of Al(CH3CH(CH2)CH3)3. Its barrier on the bare face is 1.07 eV. Made ten times faster both ways, it raises the growth a few cycles later from 1.4e-05 to 0.0008, the most of 18 tried that pile up no residue. Over the last 20 of 200 more cycles the mean growth is 0.12 with that haste, and 1.9e-05 without."}}, "RPBE": {"outcomes": {"50 to 650 °C": "no growth of Al3Ti"}, "°C": [100, 150, 200, 250, 300, 350, 400], "Ti in a cycle": [0, 0, 0, 0, 0, 0, 0], "Al in a cycle": [0, 0, 0, 0, 0, 0, 0], "Ti from the precursor alone, with no sink for its carbon": [0, 0, 0, 0, 0, 0, 0], "Ti from the precursor alone, if its residues can form solids, and its carbon graphite, with no barrier": [0, 0, 0, 0, 0, 0, 0], "C left in broken ligands by its first dose": [0, 0, 0, 0, 0, 0, 0], "at_400_°C_where_the_cycles_give_no_growth": {"left_on_each_nm2": {"Al*": 0.35}, "most_limiting_step": "Ti(N(CH3)2)2Cl2* → Ti(N(CH3)2)2Cl* + Cl*, in the dose and purge of Ti(N(CH3)2)2Cl2. Its barrier on the bare face is 0.40 eV. Made ten times faster both ways, it raises the growth a few cycles later from 4.5e-06 to 3.4e-05, the most of 19 tried that pile up no residue. Over the last 20 of 200 more cycles the mean growth is 3.4e-05 with that haste, and 4.5e-06 without."}}}, "one_simulated_cycle": {"about": "Cycle 100 of rev-vdW-DF2's simulation at 400 °C, on each nm². Only the largest amounts are given.", "doses": [{"dose": "Ti(N(CH3)2)2Cl2", "gases_given_off_less_taken_up": {"AlCl(g)": 0.058, "CH3NCH2(g)": 0.058, "H2(g)": 0.03, "Ti(N(CH3)2)2Cl2(g)": -0.029}, "left_after_its_purge": {"N*": 13, "Al*": 9.4}, "change_in_solids": {"Al(s)": -0.084, "Al3Ti(s)": 0.028}}, {"dose": "Al(CH3CH(CH2)CH3)3", "gases_given_off_less_taken_up": {"CH3C(CH2)CH3(g)": 29000, "H2(g)": 15000, "Al(CH3CH(CH2)CH3)3(g)": -9800, "CH3CH(CH3)CH3(g)": 0.39}, "left_after_its_purge": {"N*": 13, "Al*": 9.4}, "change_in_solids": {"Al(s)": 9800}}]}, "simulated_window_up_to_400_°C": {"rev-vdW-DF2": "none", "r²SCAN+rVV10": "none", "optB88-vdW": "none", "RPBE": "none", "agreement": "No functional has one.", "rev-vdW-DF2, if every adsorbate crowds every other": "none", "rev-vdW-DF2, if a metal atom can join or leave the film with one halogen, as at a kink": "none"}}